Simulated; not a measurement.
{"formula": "SrCa7Mn5Ti3O22", "space_group": "P1", "property": "relaxed structure and formation energy", "method": {"name": "r²SCAN+U (U = 1.7 eV on Mn and 1.4 eV on Ti)", "program": "dft", "known_error": "On oxides and halides with a U in our tests, it missed measured formation enthalpies by 0.03 eV per atom and volumes by 1% on average. Its competing phases and elements may have used any of our builds. Put on one zero, their energies agreed within 0.13 meV per atom in nine of ten, but about one magnetic run in fifty ended in another state."}, "notes": ["A learned potential took the relaxation's first steps, and DFT finished it. No distortion of lower symmetry was looked for, except any that an order of spins or orbitals brings, so the crystal may be unstable against one.", "The hull is built from a list of measured and predicted phases of these elements, in the same method. Most of those were relaxed by a learned potential and then loosely by DFT, which in a few left the potential's cell as it was.", "The energies of the metals with a U, and of O₂, F₂ and Cl₂, each have a shift that is fitted to measured formation enthalpies.", "A label such as Ca1 counts that element's sites, in the structure's order.", "The formation energy is relative to fcc Sr (ferromagnetic in r²SCAN, unlike the real metal; the moments lower that metal by about 8 meV per Sr atom), fcc Ca, Mn's fitted energy, Ti's fitted energy and O₂'s fitted energy.", "In our tests on oxides, the gap in r²SCAN with a U missed measured ones by 0.5 eV on average, and was about as often too wide as too narrow.", "r²SCAN+U can choose the wrong magnetic order, or give one to a crystal that really has none."], "caution": "Some of these results are doubtful; see the notes after them.", "structure": {"cell": {"a": 7.619, "b": 7.714, "c": 7.616, "alpha": 89.3, "beta": 89.56, "gamma": 89.99}, "sites": [["Sr", "1a", -0.0004, -0.0119, -0.0072], ["Ca", "1a", 0.0095, 0.9478, 0.5035], ["Ca", "1a", 0.5098, 0.4701, 0.9501], ["Ca", "1a", 0.5206, 0.498, 0.478], ["Ca", "1a", 0.5193, 0.9777, 0.4582], ["Ca", "1a", 0.519, 0.9743, 0.9768], ["Ca", "1a", 0.9714, 0.4613, 0.9707], ["Ca", "1a", 0.9836, 0.4415, 0.5077], ["Mn", "1a", 0.2685, 0.1972, 0.7303], ["Mn", "1a", 0.7537, 0.217, 0.7284], ["Mn", "1a", 0.7569, 0.7128, 0.7325], ["Mn", "1a", 0.7561, 0.2301, 0.2375], ["Mn", "1a", 0.7625, 0.7364, 0.2338], ["Ti", "1a", 0.2516, 0.6914, 0.2327], ["Ti", "1a", 0.2569, 0.2401, 0.2459], ["Ti", "1a", 0.2622, 0.7122, 0.7316], ["O", "1a", 0.0038, 0.6853, 0.6978], ["O", "1a", 0.0043, 0.231, 0.2002], ["O", "1a", 0.0094, 0.2352, 0.7545], ["O", "1a", 0.0433, 0.8064, 0.2515], ["O", "1a", 0.2245, 0.9485, 0.7663], ["O", "1a", 0.2261, 0.6351, 0.9908], ["O", "1a", 0.2313, 0.4675, 0.3159], ["O", "1a", 0.2438, 0.1135, 0.4458], ["O", "1a", 0.3022, 0.7398, 0.4922], ["O", "1a", 0.2993, 0.1775, 0.0176], ["O", "1a", 0.3063, 0.4392, 0.7036], ["O", "1a", 0.4807, 0.7554, 0.1975], ["O", "1a", 0.5127, 0.7386, 0.779], ["O", "1a", 0.5146, 0.2601, 0.2812], ["O", "1a", 0.5207, 0.1403, 0.7134], ["O", "1a", 0.7212, 0.4642, 0.703], ["O", "1a", 0.7258, 0.2491, 0.9836], ["O", "1a", 0.7326, 0.7638, 0.4854], ["O", "1a", 0.7283, 0.9908, 0.2042], ["O", "1a", 0.7825, 0.4853, 0.268], ["O", "1a", 0.7934, 0.7149, 0.9833], ["O", "1a", 0.7999, 0.1782, 0.4849]], "relaxed_in": "r²SCAN+U (U = 1.7 eV on Mn and 1.4 eV on Ti)", "before_relaxation": {"source": "a calculated one from the Alexandria database", "space_group": "P1", "cell": {"a": 7.656, "b": 7.783, "c": 7.909, "alpha": 88.66, "beta": 89.41, "gamma": 89.8}, "sites": [["Sr", "1a", 0, 0, 0], ["Ca", "1a", 0.0113, 0.9399, 0.4995], ["Ca", "1a", 0.4941, 0.4521, 0.9412], ["Ca", "1a", 0.5155, 0.5058, 0.4703], ["Ca", "1a", 0.5226, 0.9857, 0.4542], ["Ca", "1a", 0.524, 0.971, 0.9815], ["Ca", "1a", 0.9694, 0.465, 0.9674], ["Ca", "1a", 0.9893, 0.4379, 0.5065], ["Mn", "1a", 0.266, 0.1928, 0.728], ["Mn", "1a", 0.752, 0.2221, 0.7267], ["Mn", "1a", 0.7536, 0.7059, 0.7335], ["Mn", "1a", 0.7579, 0.2413, 0.2396], ["Mn", "1a", 0.7622, 0.7424, 0.2338], ["Ti", "1a", 0.2493, 0.686, 0.2199], ["Ti", "1a", 0.2584, 0.2435, 0.2475], ["Ti", "1a", 0.2623, 0.7122, 0.7245], ["O", "1a", 0.0031, 0.6718, 0.6962], ["O", "1a", 0.008, 0.2427, 0.1979], ["O", "1a", 0.0095, 0.2417, 0.7594], ["O", "1a", 0.0465, 0.8084, 0.2494], ["O", "1a", 0.2129, 0.9451, 0.7679], ["O", "1a", 0.2262, 0.6219, 0.9967], ["O", "1a", 0.2342, 0.4708, 0.324], ["O", "1a", 0.2398, 0.1175, 0.444], ["O", "1a", 0.3022, 0.7441, 0.5006], ["O", "1a", 0.3034, 0.1756, 0.0248], ["O", "1a", 0.3096, 0.4364, 0.7017], ["O", "1a", 0.4767, 0.7576, 0.2053], ["O", "1a", 0.5079, 0.731, 0.7884], ["O", "1a", 0.5125, 0.267, 0.2832], ["O", "1a", 0.52, 0.1317, 0.7147], ["O", "1a", 0.7148, 0.461, 0.6987], ["O", "1a", 0.7249, 0.2436, 0.9685], ["O", "1a", 0.7293, 0.7688, 0.4977], ["O", "1a", 0.729, 0.9886, 0.2073], ["O", "1a", 0.7846, 0.4967, 0.2736], ["O", "1a", 0.7976, 0.7282, 0.9718], ["O", "1a", 0.8019, 0.1728, 0.4987]]}}, "values": {"formation_energy_eV_per_atom": -2.866, "energy_above_hull_meV_per_atom": 94, "band_gap_eV": 0.47, "gap_is_direct": false, "least_direct_gap_eV": 0.64, "density_g_per_cm3": 4.22, "volume_Å3_per_atom": 11.78, "magnetic_order": "ferrimagnetic", "kind_of_order_is_decided_in_this_method": true, "net_moment_μB_per_formula_unit": 11.0, "dimensions_of_bonding": 3, "is_polar": true, "nearest_neighbours_Å": {"Ti–O": 1.8, "Mn–O": 1.88, "Ca–O": 2.23, "Sr–O": 2.43}, "neighbours": {"Sr": "8 O at 2.43 to 2.90 Å [2 more O at 3.22 to 3.26 Å]", "Ca1 and Ca5": "8 O at 2.23 to 2.94 Å [more O from 3.15 Å]", "Ca2": "11 O at 2.38 to 3.21 Å, 3 Mn (1 at 3.11, 1 at 3.19 and 1 at 3.28 Å) and 1 Ti at 3.13 Å [1 more O at 3.49 Å]", "Ca3": "9 O at 2.32 to 2.97 Å [2 more O at 3.26 to 3.27 Å]", "Ca4": "9 O (8 at 2.32 to 2.66 and 1 at 3.04 Å) [1 more O at 3.24 Å]", "Ca6": "8 O at 2.37 to 2.80 Å [3 more O at 3.26 to 3.34 Å]", "Ca7": "8 O (6 at 2.38 to 2.49 and 2 at 2.87 to 2.89 Å) [1 more O at 3.14 Å]", "Mn1 and Mn5": "6 O at 1.90 to 2.28 Å [MnO₆ octahedron, uneven bonds, angles 78 to 102°]", "Mn2 and Mn3": "5 O at 1.88 to 1.97 Å [MnO₅ square pyramid]", "Mn4": "6 O at 1.88 to 2.00 Å [MnO₆ octahedron, angles 85 to 95°]", "Ti1 and Ti2": "5 O at 1.80 to 2.06 Å [TiO₅ trigonal bipyramid]", "Ti3": "6 O at 1.86 to 2.15 Å [TiO₆ octahedron, uneven bonds, angles 81 to 97°]", "O1": "1 Mn at 1.91 Å, 1 Ti at 2.00 Å (Mn–O–Ti 160°) and 3 Ca (1 at 2.39, 1 at 2.49 and 1 at 2.70 Å)", "O2": "1 Mn at 1.91 Å, 1 Ti at 1.96 Å (Mn–O–Ti 161°), 1 Sr at 2.47 Å and 2 Ca at 2.49 and 2.87 Å", "O3": "2 Mn at 1.96 and 2.00 Å (163° apart), 3 Ca (1 at 2.43, 1 at 2.46 and 1 at 2.94 Å) and 1 Sr at 2.62 Å", "O4": "1 Ti at 1.82 Å, 1 Mn at 2.21 Å, 1 Ca at 2.23 Å and 1 Sr at 2.43 Å", "O5": "1 Ti at 1.87 Å, 1 Mn at 1.96 Å (Ti–O–Mn 155°), 1 Sr at 2.44 Å and 2 Ca at 2.60 and 2.78 Å", "O6 and O7": "2 Ti at 1.84 to 2.07 Å (142 to 147° apart) and 2 Ca at 2.37 to 2.55 Å", "O8": "1 Ti at 1.80 Å, 2 Ca at 2.23 and 2.35 Å and 1 Mn at 2.28 Å", "O9": "2 Ti at 1.86 and 2.06 Å (153° apart) and 3 Ca (1 at 2.48, 1 at 2.50 and 1 at 2.75 Å)", "O10": "1 Ti at 1.84 Å, 1 Mn at 2.21 Å, 2 Ca at 2.32 and 2.81 Å and 1 Sr at 2.72 Å", "O11 and O14": "1 Mn at 1.88 to 1.90 Å, 1 Ti at 1.99 to 2.15 Å and 3 Ca (2 at 2.38 to 2.55 and 1 at 2.89 to 2.98 Å)", "O12": "1 Ti at 1.83 Å, 1 Mn at 2.17 Å and 4 Ca (1 at 2.38, 1 at 2.66 and 2 at 2.92 Å)", "O13": "1 Mn at 1.90 Å, 1 Ti at 1.96 Å (Mn–O–Ti 155°) and 4 Ca (2 at 2.38 to 2.43 and 2 at 2.97 to 3.04 Å)", "O15": "2 Mn at 1.88 and 1.97 Å (148° apart) and 2 Ca at 2.33 and 2.37 Å", "O16": "2 Mn at 1.93 and 1.95 Å (160° apart) and 4 Ca (3 at 2.32 to 2.49 and 1 at 2.80 Å)", "O17": "2 Mn at 1.95 and 1.97 Å (163° apart), 3 Ca (1 at 2.38, 1 at 2.49 and 1 at 2.64 Å) and 1 Sr at 2.90 Å", "O18 and O22": "2 Mn at 1.91 to 1.95 Å (151 to 158° apart) and 3 Ca at 2.32 to 2.65 Å", "O19": "2 Mn at 1.88 and 1.99 Å (160° apart), 2 Ca at 2.37 and 2.50 Å and 1 Sr at 2.61 Å", "O20": "2 Mn at 1.96 and 2.00 Å (162° apart) and 4 Ca (3 at 2.41 to 2.68 and 1 at 3.21 Å)", "O21": "2 Mn at 1.93 Å (164° apart), 3 Ca (1 at 2.38, 1 at 2.88 and 1 at 2.89 Å) and 1 Sr at 2.63 Å"}, "shortest_distances_of_other_pairs_Å": {"Ca–Mn": 2.96, "Sr–Mn": 3.2, "Sr–Ti": 3.39, "Ti–Ti": 3.48, "Ca–Ca": 3.52, "Sr–Ca": 3.66, "Mn–Mn": 3.7, "Mn–Ti": 3.7}, "lowest_mixture_of_other_formulas": [{"formula": "CaMn2O4", "space_group": "Pbcm", "share_of_atoms": 0.368, "formation_energy_eV_per_atom": -2.469}, {"formula": "CaTiO3", "space_group": "Pnma", "share_of_atoms": 0.263, "formation_energy_eV_per_atom": -3.455, "structure_is_from": "the Materials Project"}, {"formula": "Ca2MnO4", "space_group": "I4_1/acd", "share_of_atoms": 0.184, "formation_energy_eV_per_atom": -2.784, "structure_is_from": "the Materials Project"}, {"formula": "SrTiO3", "space_group": "I4/mcm", "share_of_atoms": 0.132, "formation_energy_eV_per_atom": -3.459, "structure_is_from": "the Materials Project"}, {"formula": "CaO", "space_group": "Fm-3m", "share_of_atoms": 0.053, "formation_energy_eV_per_atom": -3.293, "structure_is_from": "the Materials Project"}], "energy_above_that_mixture_meV_per_atom": 94}, "notes_on_the_results": {"notes": ["Through its 8 O, Sr shares faces with 2 Ca and 3 Mn, edges with 2 Ca, 1 Mn and 1 Ti, and corners with 8 Ca, 1 Mn and 2 Ti. Through its 8 to 11 O, each Ca shares faces with 0 to 1 Sr, 0 to 5 Ca, 1 to 5 Mn and 0 to 2 Ti, edges with 0 to 1 Sr, 0 to 4 Ca, 0 to 3 Mn and 1 to 3 Ti, and corners with 0 to 3 Sr, 5 to 8 Ca, 0 to 2 Mn and 0 to 2 Ti. Through its 5 to 6 O, each Mn shares faces with 0 to 1 Sr and 3 to 4 Ca, edges with 0 to 1 Sr and 2 to 4 Ca, and corners with 0 to 1 Sr, 0 to 2 Ca, 2 to 5 Mn (Mn–O–Mn 148 to 164°) and 0 to 4 Ti. Through its 5 O, Ti1 shares a face with 1 Ca, edges with 3 Ca, and corners with 1 Sr, 3 Ca, 2 Mn and 3 Ti (Ti–O–Ti 142 to 153°). Through its 5 O, Ti2 shares edges with 1 Sr and 4 Ca, and corners with 3 Ca, 4 Mn and 1 Ti (Ti–O–Ti 142°). Through its 6 O, Ti3 shares faces with 3 Ca, edges with 4 Ca, and corners with 1 Sr, 4 Mn and 2 Ti (Ti–O–Ti 147 to 153°).", "No other structure of this formula was found to lie lower.", "Against the structure on which the magnetic orders were first compared, the lowest one's relaxation strains the crystal by up to 1.3% and shifts atoms by up to 0.09 Å.", "Occupations of the d shells' natural orbitals, out of 1 for each spin, with U = 1.7 eV on Mn and 1.4 eV on Ti: Mn1, majority 1.00, 0.99 × 2, 0.97, 0.47 and minority 0.24, 0.13, 0.09, 0.08, 0.07; Mn2, majority 1.00, 0.99 × 2, 0.92, 0.47 and minority 0.25, 0.20, 0.11 × 2, 0.09; Mn3, majority 0.99 × 3, 0.93, 0.43 and minority 0.26, 0.20, 0.11 × 2, 0.10; Mn4, majority 0.99 × 3, 0.54, 0.49 and minority 0.30, 0.28, 0.14, 0.13, 0.12. Other sites are left out.", "The electrons with a U may settle in several states, and this is the lowest that a search found in this cell.", "The band gap is indirect, from the zone-boundary point k = (0, 0.5, 0.5) to Γ. Both edges of the gap belong to the majority spin. The least direct gap within one spin lies at the zone-boundary point k = (0.5, 0, 0). Here k is in the reciprocal axes of the conventional cell."]}, "run_times": {"relaxation_and_ground_state": ["The learned potential PET-OMat, first guess at the structure, which DFT may not use (38 atoms): 16 s on 4 vCPUs (AMD EPYC).", "r²SCAN+U single point, 61 runs (spin-polarised): from 16 s (38 atoms, 16 k-points, light settings) to 4.0 min (38 atoms, 200 k-points) on 16 vCPUs, summing to 90 min.", "r²SCAN+U search for the lowest filling of the orbitals, 2 runs (38 atoms, 8 k-points, spin-polarised, light settings): 14 to 28 s each on 16 vCPUs (AMD EPYC).", "r²SCAN+U relaxation, 8 runs (spin-polarised): from 2.5 min (38 atoms, 48 k-points, 9 steps) to 6.3 min (76 atoms, 24 k-points, 11 steps) on 16 vCPUs (AMD EPYC), summing to 38 min.", "r²SCAN+U single point with band energies, 2 runs (38 atoms, 96 k-points, spin-polarised): 2.8 min (bands at 51 k-points) and 4.4 min (bands at 176 k-points) on 16 vCPUs (AMD EPYC).", "Together these used 36 vCPU-hours."]}}